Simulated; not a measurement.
{"formula": "Ce4O4S3", "space_group": "Pbam", "property": "electronic permittivity and Born charges", "method": {"name": "HSE06 perturbation theory, with the ions held, on the structure from r²SCAN", "program": "dft", "known_error": "In our tests of HSE06 on 15 magnetic insulators, beside four in which it gave no value or didn't finish, the electronic permittivity was typically 6% from the measured one, and no crystal's mean error was much over 10%, except in two compounds of Eu, whose values were 20 and 51% too high."}, "notes": ["HSE06, or a U, can also open a gap in a crystal that is really a metal, and an insulator's response then doesn't apply to it.", "The remaining notes are on the crystal's structure and ground state.", "r²SCAN leaves the 4f electron of trivalent Ce at the Fermi level, which can make an insulator a metal. A partly filled 4f shell has several states in r²SCAN, and a calculation can end in one that is up to 0.1 eV per atom above the lowest.", "Without a U, r²SCAN can turn an insulating oxide or halide with moments into a metal.", "r²SCAN can give a metal moments that are too large, or that the real one lacks, and can choose the wrong order."], "caution": "Some of these results are doubtful; see the notes after them.", "structure": {"cell": {"a": 6.852, "b": 14.755, "c": 3.953}, "sites": [["Ce", "4g", 0.2084, 0.3418, 0], ["Ce", "4h", 0.2171, 0.5773, 0.5], ["O", "4g", 0.1188, 0.6221, 0], ["O", "4h", 0.1397, 0.4289, 0.5], ["S", "2a", 0, 0, 0], ["S", "4h", 0.0058, 0.2201, 0.5]], "relaxed_in": "r²SCAN", "starting_structure": "a measured one from the Crystallography Open Database"}, "values": {"electronic_permittivity": null, "refractive_index": null, "principal_refractive_indices": null, "birefringence": null, "reflectance_below_the_gap": null, "electronic_polarisability_Å3_per_formula_unit": null, "electronic_permittivity_tensor": null, "born_charges_e": null}, "ground_state": {"method": "r²SCAN", "program": "dft", "energy_above_hull_meV_per_atom": 0, "magnetic_order": "ferrimagnetic", "kind_of_order_is_decided_in_this_method": false}, "notes_on_the_results": {"notes": ["No permittivity is given. In HSE06 the crystal doesn't keep its magnetic order.", "The crystal has no gap in r²SCAN, and a separate run found one of 1.11 eV in HSE06.", "The remaining notes are on the crystal's structure and ground state.", "The magnetic order is undecided, since the lowest states are too close to rank with confidence."]}, "run_times": {"this_property": ["HSE06 single point (22 atoms, 24 k-points, spin-polarised): 27 min on 16 vCPUs (Intel Xeon)."]}}